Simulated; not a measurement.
{"formula": "CsAg5Te3", "space_group": "P4_2/mnm", "property": "relaxed structure and ground state", "method": {"name": "B3LYP", "program": "dft", "in_general": "The crystal is relaxed with density functional theory in a plane-wave PAW code, using B3LYP, a hybrid functional that was fitted to molecules, with a fifth of exact exchange, with spin. DFT starts from a learned potential's guess (PET-MAD or PET-OMat) where that lies near the starting structure, and from the starting structure too where the guess goes far. A few collinear magnetic orders are tried wherever a moment survives, and the relaxation keeps the starting symmetry unless such an order lowers it. All this is at 0 K, for perfectly ordered crystals, without zero-point energy, spin–orbit coupling, a Hubbard U or long-range dispersion forces. Here r²SCAN relaxes each crystal first and searches its magnetic orders. B3LYP then relaxes it again on a coarser k-mesh, and its energy is corrected to the usual mesh by the change that r²SCAN shows between the two. In HSE06, where we tested it, that leaves an error of about 2 meV per atom in an insulator, and up to 20 in a metal. Where both functionals give a crystal no moments and a gap of over 0.15 eV, and r²SCAN shows that the coarser mesh displaces its structure, that is corrected in the same way.", "caveats": ["Spin–orbit coupling, which is left out, may narrow this gap. In our tests on 257 tellurides, pooled over methods from PBE and r²SCAN to hybrids and G₀W₀, it took 0.2 eV off the gap in the median, and up to 0.6."]}, "structure": {"cell": {"a": 15.371, "c": 4.848}, "sites": [["Cs", "4f", 0.1141, 0.1141, 0], ["Ag", "4g", 0.1757, 0.8243, 0], ["Ag", "8i", 0.0214, 0.3723, 0], ["Ag", "8i", 0.2146, 0.4313, 0], ["Te", "4f", 0.3933, 0.3933, 0], ["Te", "8i", 0.1646, 0.6184, 0]], "relaxed_in": "B3LYP", "starting_structure": "a measured one from the Crystallography Open Database", "before_relaxation": {"space_group": "P4_2/mnm", "cell": {"a": 14.672, "c": 4.601}, "sites": [["Cs", "4f", 0.1133, 0.1133, 0], ["Ag", "4g", 0.1762, 0.8238, 0], ["Ag", "8i", 0.0177, 0.3955, 0], ["Ag", "8i", 0.2142, 0.4184, 0], ["Te", "4f", 0.4003, 0.4003, 0], ["Te", "8i", 0.1721, 0.6154, 0]]}}, "values": {"volume_Å3_per_atom": 31.82, "density_g_per_cm3": 6.12, "formation_energy_eV_per_atom": -0.418, "band_gap_eV": 1.32, "least_direct_gap_eV": 1.32, "magnetic_order": "none"}, "measured": ["Measured at an unlisted temperature: a = 14.672 Å and c = 4.601 Å (Li et al., Journal of Alloys and Compounds, 1995; COD 1509919). The relaxed volume is 15.7% larger. In the measured cell, the relaxed fractional coordinates put the farthest atom 0.34 Å from its measured place. One Ag atom's 8 nearest Ag in the measured crystal lie at a mean of 3.13 Å, and in the relaxed one the same atoms lie at a mean of 3.52 Å. Either the calculation or the measurement may be at fault, since published coordinates are often much less sure than the cell."], "notes_on_the_results": {"notes": ["Relaxed CsAg₅Te₃: space group P4_2/mnm, 36 atoms in the primitive cell, 31.82 Å³ per atom, 6.12 g/cm³", "Neighbours: Cs has 8 Te (4 at 4.17 and 4 at 4.18 Å) [CsTe₈ cube]. Ag1 has 4 Te (2 at 2.85 and 2 at 3.17 Å) and 4 Ag at 3.38 Å [AgTe₄ tetrahedron, uneven bonds, angles 96 to 116°]. Ag2 has 3 Te (1 at 2.86 and 2 at 2.90 Å) and 7 Ag (2 at 3.09, 1 at 3.11 and 4 at 3.71 Å). Ag3 has 4 Te (1 at 2.81, 1 at 2.98 and 2 at 3.20 Å) and 5 Ag (2 at 3.09, 1 at 3.11 and 2 at 3.38 Å) [AgTe₄ tetrahedron, uneven bonds, angles 99 to 117°]. Te1 has 4 Ag (2 at 2.81 and 2 at 2.85 Å) and 4 Cs at 4.17 Å [TeAg₄Cs₄ square antiprism]. Te2 has 7 Ag at 2.86 to 3.20 Å and 2 Cs at 4.18 Å.", "Formation energy: −0.418 eV per atom, from bcc Cs (space group Im-3m), fcc Ag (space group Fm-3m) and trigonal Te (space group P3_121).", "Magnetism: no moments. No lower state with moments came from a search in r²SCAN, or from a start with high spins in B3LYP.", "r²SCAN had relaxed the crystal to 27.97 Å³ per atom.", "Band gap (B3LYP): 1.32 eV, direct, at Γ. Spin–orbit coupling, which is left out, may narrow this gap. In our tests on 257 tellurides, pooled over methods from PBE and r²SCAN to hybrids and G₀W₀, it took 0.2 eV off the gap in the median, and up to 0.6. On this structure r²SCAN's gap is 0.64 eV, and direct."]}, "run_times": {"this_calculation": ["The learned potential PET-MAD, first guess at the structure, which DFT may not use (36 atoms): 12 s on 4 vCPUs (AMD EPYC).", "r²SCAN single point, 5 runs (36 atoms): from 14 s (3 k-points) to 56 s (12 k-points, spin-polarised) on 4 vCPUs (AMD EPYC), summing to 2.5 min.", "r²SCAN single point, 4 runs (36 atoms): from 20 s (40 k-points) to 54 s (32 k-points) on 16 vCPUs, summing to 2.0 min.", "r²SCAN relaxation, 2 runs (36 atoms): 48 s (32 k-points, 8 steps) and 51 s (20 k-points, 5 steps) on 16 vCPUs (AMD EPYC).", "r²SCAN relaxation (36 atoms, 3 k-points, 5 steps): 30 s on 4 vCPUs (AMD EPYC).", "B3LYP single point (36 atoms, 3 k-points): 37 s on 16 vCPUs (AMD EPYC).", "B3LYP single point, 3 runs (36 atoms): from 22 s (4 k-points) to 61 s (3 k-points, spin-polarised) on 32 vCPUs (AMD EPYC), summing to 1.8 min.", "B3LYP single point (36 atoms, 3 k-points): 5.7 min on 16 vCPUs (Intel Xeon).", "B3LYP single point (36 atoms, 3 k-points, spin-polarised): 2.8 min on 32 vCPUs (AMD EPYC).", "PBEsol+U single point (36 atoms, 4 k-points, spin-polarised): 24 s on 4 vCPUs (AMD EPYC).", "B3LYP relaxation (36 atoms, 3 k-points, 8 steps): 3.1 min on 16 vCPUs (Intel Xeon).", "r²SCAN single point with band energies, 2 runs (36 atoms, 20 k-points): 24 s (bands at 3 k-points) and 55 s (bands at 39 k-points) on 16 vCPUs (Intel Xeon).", "Together these used 6.5 vCPU-hours."]}}